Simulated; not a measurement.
{"series": "Wet etching by H₂O₂, keeping its O–O bond, with 3 further water molecules: Si–NHSiH₃, with NH₂ or OH on the centre", "what_changes": "the number of OH groups on the centre", "about": "These values are gathered from the members' own records, and the series may have further members that aren't given here. A pair of members is compared in the methods that have both. The methods disagree on it if two put it in opposite orders, each by more than any stated margin, and it's otherwise too close to tell if one is within that margin. Signs are counted likewise. A percentage is null where the mean size is within the margin. Agreement between methods doesn't show that they're right.", "quantities": [{"quantity": "the free-energy barrier at 25 °C, in kJ/mol, as the largest rise from the separate reactants, their complex or an intermediate", "methods_and_checks": ["Each cluster is a free molecule, whose name gives the bond that breaks after a dash, or as atoms 1 and 2 of its SMILES, and one step's rate isn't a film's etch rate. The functionals' values are def2-TZVPD single points by PySCF 2.15.1, in SMD water unless another continuum is named, on B3LYP-D4's structures, which a learned potential proposed, and with B3LYP-D4's vibrations. Any CCSD(T) is Psi4 1.11's DLPNO, with MP2's correction to the basis limit and ωB97M-V's solvation. The separate reactants are the cluster alone, and the etchant with its waters, each at 1 mol/L but for water, which is pure. Every method's barrier is along the path whose top is the lowest found by ωB97M-V, though it may start from a minimum beside that path, and every method's highest free energy is on that same path, which needn't be the lowest by the other methods. These calculations missed their check against measurements. ωB97M-V's barriers are 13 kJ/mol (17%) off on average for molecules in water, and order 49 of 53 clearly different pairs rightly, but its differences are about as far off as the measured ones are large. Against films' etch rates it's 27 kJ/mol (30%) off for Si, Ge and their compounds, and 44 (54%) too low for metals' oxides. It orders only 24 of 35 clear pairs of films rightly, and wrongly makes nitride faster than silica in dilute HF, and Ge slower than Si in H₂O₂."], "members": [{"member": "Si(NH₂)₃–NHSiH₃", "note": "Associative.", "ωB97M-V": 54.5, "PBE0-D3(BJ)": 51.7, "r²SCAN-D4": 44.1, "LC-ωPBE-D3(BJ)": 53.6, "ωB97M-V in C-PCM": 62.3}, {"member": "Si(NH₂)₂(OH)–NHSiH₃", "note": "Associative.", "ωB97M-V": 63.5, "PBE0-D3(BJ)": 59.3, "LC-ωPBE-D3(BJ)": 63.1, "ωB97M-V in C-PCM": 62.9}, {"member": "Si(OH)₃–NHSiH₃", "note": "Associative.", "ωB97M-V": 90.4, "PBE0-D3(BJ)": 84.2, "r²SCAN-D4": 73.3, "LC-ωPBE-D3(BJ)": 89.3, "ωB97M-V in C-PCM": 94.4}]}, {"quantity": "the path's highest free energy above the separate reactants at 25 °C, in kJ/mol", "methods_and_checks": ["Each cluster is a free molecule, whose name gives the bond that breaks after a dash, or as atoms 1 and 2 of its SMILES, and one step's rate isn't a film's etch rate. The functionals' values are def2-TZVPD single points by PySCF 2.15.1, in SMD water unless another continuum is named, on B3LYP-D4's structures, which a learned potential proposed, and with B3LYP-D4's vibrations. Any CCSD(T) is Psi4 1.11's DLPNO, with MP2's correction to the basis limit and ωB97M-V's solvation. The separate reactants are the cluster alone, and the etchant with its waters, each at 1 mol/L but for water, which is pure. Every method's barrier is along the path whose top is the lowest found by ωB97M-V, though it may start from a minimum beside that path, and every method's highest free energy is on that same path, which needn't be the lowest by the other methods. These calculations missed their check against measurements. ωB97M-V's barriers are 13 kJ/mol (17%) off on average for molecules in water, and order 49 of 53 clearly different pairs rightly, but its differences are about as far off as the measured ones are large. Against films' etch rates it's 27 kJ/mol (30%) off for Si, Ge and their compounds, and 44 (54%) too low for metals' oxides. It orders only 24 of 35 clear pairs of films rightly, and wrongly makes nitride faster than silica in dilute HF, and Ge slower than Si in H₂O₂."], "members": [{"member": "Si(NH₂)₃–NHSiH₃", "ωB97M-V": 54.5, "PBE0-D3(BJ)": 51.7, "r²SCAN-D4": 44.1, "LC-ωPBE-D3(BJ)": 53.6, "ωB97M-V in C-PCM": 62.3}, {"member": "Si(NH₂)₂(OH)–NHSiH₃", "ωB97M-V": 63.5, "PBE0-D3(BJ)": 59.3, "LC-ωPBE-D3(BJ)": 63.1, "ωB97M-V in C-PCM": 62.9}, {"member": "Si(OH)₃–NHSiH₃", "ωB97M-V": 90.4, "PBE0-D3(BJ)": 84.2, "r²SCAN-D4": 73.3, "LC-ωPBE-D3(BJ)": 89.3, "ωB97M-V in C-PCM": 94.4}]}, {"quantity": "the free energy of the whole reaction with the neutral reagent, between separate molecules with no explicit water at 25 °C, in kJ/mol", "methods_and_checks": ["Each cluster is a free molecule, whose name gives the bond that breaks after a dash, or as atoms 1 and 2 of its SMILES, and one step's rate isn't a film's etch rate. The functionals' values are def2-TZVPD single points by PySCF 2.15.1, in SMD water unless another continuum is named, on B3LYP-D4's structures, which a learned potential proposed, and with B3LYP-D4's vibrations. Any CCSD(T) is Psi4 1.11's DLPNO, with MP2's correction to the basis limit and ωB97M-V's solvation. The separate reactants are the cluster alone, and the etchant with its waters, each at 1 mol/L but for water, which is pure.", "Against eight measured equilibria, ωB97M-V's net reactions are 28 kJ/mol (109%) too favourable for the four in which HF replaces a borate's OH, and 6 (47%) off on average for the rest."], "members": [{"member": "Si(NH₂)₃–NHSiH₃", "ωB97M-V": -26.0, "PBE0-D3(BJ)": -21.9, "r²SCAN-D4": -31.1, "LC-ωPBE-D3(BJ)": -20.0, "CCSD(T)": -24.3, "ωB97M-V in C-PCM": -28.7}, {"member": "Si(NH₂)₂(OH)–NHSiH₃", "ωB97M-V": -21.6, "PBE0-D3(BJ)": -17.9, "r²SCAN-D4": -26.3, "LC-ωPBE-D3(BJ)": -16.4, "CCSD(T)": -20.5, "ωB97M-V in C-PCM": -24.4}, {"member": "Si(OH)₃–NHSiH₃", "ωB97M-V": -13.7, "PBE0-D3(BJ)": -10.0, "r²SCAN-D4": -18.6, "LC-ωPBE-D3(BJ)": -7.4, "CCSD(T)": -13.6, "ωB97M-V in C-PCM": -18.7}], "agreement": {"margin": 4.0, "all methods": {"on_each_member's_sign": {"agree": 3, "disagree": 0}, "on_each_pair's_order": {"agree": 2, "disagree": 0, "too_close_to_tell": 1}}, "PBE0-D3(BJ) against ωB97M-V": {"on_each_member's_sign": {"agree": 3, "disagree": 0}, "on_each_pair's_order": {"agree": 2, "disagree": 0, "too_close_to_tell": 1}, "mean_difference": 3.83, "mean_absolute_difference_as_percent_of_the_mean_size": 18.8, "mean_absolute_difference_in_changes_between_members_as_percent_of_their_mean_size": 3.3}, "r²SCAN-D4 against ωB97M-V": {"on_each_member's_sign": {"agree": 3, "disagree": 0}, "on_each_pair's_order": {"agree": 3, "disagree": 0}, "mean_difference": -4.9, "mean_absolute_difference_as_percent_of_the_mean_size": 24.0, "mean_absolute_difference_in_changes_between_members_as_percent_of_their_mean_size": 3.3}, "LC-ωPBE-D3(BJ) against ωB97M-V": {"on_each_member's_sign": {"agree": 3, "disagree": 0}, "on_each_pair's_order": {"agree": 2, "disagree": 0, "too_close_to_tell": 1}, "mean_difference": 5.83, "mean_absolute_difference_as_percent_of_the_mean_size": 28.5, "mean_absolute_difference_in_changes_between_members_as_percent_of_their_mean_size": 8.9}, "CCSD(T) against ωB97M-V": {"on_each_member's_sign": {"agree": 3, "disagree": 0}, "on_each_pair's_order": {"agree": 2, "disagree": 0, "too_close_to_tell": 1}, "mean_difference": 0.967, "mean_absolute_difference_as_percent_of_the_mean_size": 4.7, "mean_absolute_difference_in_changes_between_members_as_percent_of_their_mean_size": 13.0}, "ωB97M-V in C-PCM against ωB97M-V": {"on_each_member's_sign": {"agree": 3, "disagree": 0}, "on_each_pair's_order": {"agree": 3, "disagree": 0}, "mean_difference": -3.5, "mean_absolute_difference_as_percent_of_the_mean_size": 17.1, "mean_absolute_difference_in_changes_between_members_as_percent_of_their_mean_size": 18.7}}}]}